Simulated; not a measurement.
{"material": "amorphous SiO₂/largely crystalline HfO₂ with an oxide layer of 75% Ta and 25% P", "family": "dipole layers between amorphous silica and largely crystalline hafnia", "design": {"dopant": "Ta", "codopant": "P", "share": 25}, "added_cations_1e14_per_cm2": {"P": 1.81, "Ta": 5.44}, "method": "Learned potentials made this structure. NEP89 quenched the two films, and PET-MAD relaxed them, and then, with every mass set to 25 u, melted the middle of the stack at 5000 K, held it at 3200 K for 4.5 ps, cooled it to 1400 K in 9 ps and then to 100 K, and relaxed it. r²SCAN at 500 eV (PAW, Γ point, dipole correction) then relaxed it for up to 12 steps, towards 0.12 eV/Å. Atoms tagged 0 stayed where the potentials put them, and those tagged 2 moved as one body. The undoped stacks' and crystalline oxides' values were calculated beforehand in the DFT code, with the same PAW files. A threshold shift is the vacuum step of a blank, which is the same stack with a layer of HfO₂, less this stack's. In trials with P alone, no chain of bonds joined the silica to the hafnia in 3 of 16 cells. The shift of such a cell is that of two separate faces with the oxide between them, and not of a bonded gate stack.", "check_against_measurements": "This method missed its check: for six elements, differences between mean shifts were 0.32 V off, where 0.25 was allowed and predicting no change gives 0.44. That supports a large change's direction, and not its size. The other quantities are unchecked.", "limits": "There is no silicon channel, gate metal or fixed charge, and the layer was put at the interface by hand. The potentials have no explicit long-range electrostatics. PET-MAD's energies favour large dipoles more than r²SCAN's do, so it probably exaggerates differences between layers. The slab's free faces can set its gap. The melt's height is fixed by an assumed volume for each oxide, which the added thickness mostly repeats.", "note": "This is one small glass. Its step scatters from glass to glass by 0.6 to 1.2 V, depending on the layer, so only the mean of many is a prediction. A state's shares are as the DFT code divides it among the atoms, and another division would give other shares.", "zero_of_the_shifts": "The blank only adds HfO₂ to HfO₂, which should shift nothing, yet its vacuum step lies 0.26 ± 0.05 V from that of the stack with no layer, for an unknown cause. So the zero of these shifts is unsure by about that much, and those from the blank were mostly more negative than the measured ones. This layer's mean shift is negative from the blank and positive from the stack with no layer, so the calculation doesn't show which way it moves a threshold.", "threshold_shift_of_all_cells_V": {"mean": -0.209, "standard_error": 0.077, "cells": 125, "mean_from_the_stack_with_no_layer": 0.042}, "r2SCAN": {"vacuum_step_hafnia_less_silica_eV": -1.885, "slab_gap_eV": 3.924, "highest_filled_state_shares": {"O": 0.95, "Si": 0.0, "Hf": 0.05, "Ta": 0.0, "P": 0.0}, "lowest_empty_state_shares": {"O": 0.37, "Si": 0.0, "Hf": 0.61, "Ta": 0.02, "P": 0.0}, "threshold_shift_V": -0.501, "largest_force_left_eV_per_angstrom": 0.382, "dopants": {"P": {"effective_coordination_number": 3.96, "oxygen_bond_angstrom": 1.533, "share_of_its_oxygens_on_Si": 0.0, "share_of_its_oxygens_on_Hf": 0.62}, "Ta": {"effective_coordination_number": 4.95, "oxygen_bond_angstrom": 1.929, "share_of_its_oxygens_on_Si": 0.19, "share_of_its_oxygens_on_Hf": 0.56}}, "Si_O_Si_bridges": 44, "oxygens_on_one_Si": 8, "O_O_bonds": 0}, "structure_from_the_learned_potentials": {"cell_angstrom": [10.5, 10.5, 30.0], "elements": "O Si Si Si O O O Si O O O Si Si O Si O Si Si Si O Si O O Si O O O Si Si O O O O O Si O O Si O O Si O O O O Si O O Si O O O O Si O Si O O O Si Si O O Si O O O O O O O O Hf O O Hf O O O O Hf O O Hf Hf O Hf O O O Hf O Hf O O O O O Hf O Hf O O O Hf O O Hf O O Hf Hf O O Hf O O O O Hf Hf O O O O Hf O Hf O O Hf O O O Hf O O O Hf O Hf O O Hf O O O Ta O O O Ta O O O O P O O Ta Ta O O O O O Ta O O Ta P O", "tags": "1110001111100100011011100101100111000101100000110010101100000111001000012121221112122112221111122121211122121111212222112211112222121122222211211111111111111111111111111111", "positions_angstrom": [[3.761, 3.141, 12.142], [4.508, 4.291, 11.318], [6.63, 7.034, 9.162], [1.159, 3.825, 5.972], [6.919, 7.622, 5.988], [6.469, 1.469, 6.209], [10.428, 3.981, 9.834], [9.544, 2.685, 10.329], [9.984, 10.391, 12.624], [7.75, 0.727, 11.225], [3.792, 10.392, 11.196], [8.874, 3.632, 6.298], [10.361, 4.846, 8.473], [4.218, 0.075, 13.792], [3.841, 4.795, 5.776], [1.033, 4.197, 7.559], [7.846, 0.888, 6.887], [6.901, 0.602, 9.841], [4.614, 10.457, 9.831], [4.77, 3.497, 5.377], [7.556, 4.57, 10.768], [9.841, 1.261, 9.67], [2.003, 9.508, 12.954], [8.081, 8.376, 6.872], [1.217, 0.791, 8.209], [8.026, 3.184, 10.023], [1.856, 8.238, 7.39], [3.601, 9.667, 12.628], [0.371, 0.06, 9.328], [8.982, 2.022, 6.591], [10.392, 9.069, 8.842], [6.116, 4.209, 11.38], [5.714, 7.295, 10.478], [8.596, 4.912, 11.978], [2.26, 1.358, 7.106], [3.602, 4.779, 7.375], [3.718, 9.927, 8.599], [8.384, 0.205, 12.638], [2.317, 4.683, 5.184], [8.136, 1.099, 13.954], [2.45, 2.904, 13.052], [7.567, 8.204, 8.431], [1.594, 2.268, 5.957], [10.159, 4.002, 5.346], [4.715, 6.122, 5.454], [6.066, 3.047, 6.26], [4.185, 5.754, 11.941], [6.061, 9.685, 9.905], [0.318, 7.854, 7.865], [0.245, 6.421, 8.639], [1.196, 10.304, 10.666], [8.157, 9.908, 6.33], [1.672, 1.527, 12.645], [4.162, 3.597, 8.318], [9.782, 2.57, 11.911], [5.182, 7.033, 11.98], [7.372, 3.883, 5.736], [3.384, 2.216, 7.918], [7.768, 0.681, 8.472], [3.17, 9.232, 7.223], [5.41, 7.195, 6.464], [3.999, 4.136, 9.801], [7.56, 5.79, 9.685], [1.033, 0.101, 12.237], [5.585, 6.609, 7.979], [2.811, 0.039, 6.33], [5.438, 1.413, 9.744], [9.612, 7.793, 6.744], [8.996, 4.578, 7.62], [4.389, 8.449, 6.532], [5.712, 3.369, 7.832], [4.303, 8.237, 12.577], [4.18, 0.085, 24.388], [7.19, 6.978, 19.222], [5.652, 0.086, 23.003], [2.709, 0.149, 20.692], [2.887, 8.843, 24.76], [8.172, 7.084, 22.808], [2.319, 0.841, 18.787], [7.013, 8.895, 21.148], [8.629, 0.261, 20.724], [8.176, 3.585, 22.81], [9.402, 8.71, 20.142], [4.18, 3.586, 24.39], [6.764, 5.338, 23.294], [1.573, 1.851, 21.204], [9.327, 8.971, 18.096], [5.647, 7.087, 23.0], [0.081, 1.835, 24.811], [0.08, 8.837, 24.813], [3.36, 0.95, 15.309], [9.646, 5.494, 20.885], [8.625, 3.8, 20.655], [6.972, 3.524, 19.384], [2.113, 5.385, 21.095], [2.927, 0.087, 22.802], [5.328, 8.834, 24.816], [1.69, 8.879, 21.165], [9.432, 3.585, 24.391], [4.804, 6.803, 20.239], [1.514, 5.34, 23.289], [9.4, 2.003, 20.972], [0.34, 4.884, 16.821], [9.434, 4.072, 18.731], [1.517, 1.838, 23.287], [0.396, 7.089, 22.998], [7.565, 1.634, 16.82], [6.767, 1.836, 23.296], [4.027, 1.728, 20.891], [6.255, 6.896, 15.656], [5.832, 8.638, 19.53], [8.467, 7.036, 20.784], [5.652, 3.587, 23.004], [7.058, 5.308, 21.205], [1.516, 8.838, 23.286], [0.401, 0.087, 22.997], [0.078, 5.337, 24.813], [5.325, 5.337, 24.816], [6.579, 9.539, 15.529], [2.609, 3.491, 20.584], [9.43, 7.086, 24.39], [8.178, 0.08, 22.81], [4.396, 3.899, 19.694], [0.984, 9.139, 17.769], [5.428, 0.363, 18.707], [5.558, 2.07, 19.746], [2.925, 3.588, 22.806], [9.435, 0.084, 24.39], [8.138, 5.338, 24.764], [8.141, 1.838, 24.765], [9.114, 1.528, 15.594], [2.885, 5.342, 24.76], [8.826, 7.661, 14.975], [9.415, 7.115, 17.422], [6.765, 8.836, 23.294], [2.92, 7.096, 22.804], [0.399, 3.588, 22.998], [2.888, 1.839, 24.759], [4.177, 7.088, 24.389], [5.328, 1.836, 24.816], [2.885, 7.271, 20.629], [4.069, 9.185, 20.328], [8.138, 8.836, 24.766], [5.91, 5.307, 19.461], [3.378, 9.66, 16.512], [9.586, 10.322, 16.507], [6.429, 6.917, 13.027], [2.577, 8.104, 16.998], [10.476, 2.444, 17.219], [5.42, 5.486, 17.487], [1.443, 3.703, 18.824], [10.002, 4.124, 13.075], [1.27, 7.496, 15.711], [6.892, 1.4, 21.028], [10.144, 5.73, 14.126], [4.959, 1.41, 16.362], [0.19, 3.817, 17.952], [7.638, 9.297, 12.956], [2.941, 2.743, 14.565], [10.239, 6.498, 15.828], [7.181, 8.103, 14.338], [9.896, 0.378, 19.006], [9.669, 3.2, 14.621], [5.128, 8.006, 17.636], [3.768, 6.77, 16.067], [1.379, 4.108, 12.799], [0.856, 0.583, 17.69], [2.53, 7.248, 18.659], [7.409, 9.6, 18.314], [6.321, 0.274, 16.937], [5.174, 6.764, 16.704], [1.427, 0.841, 15.911]]}, "structure_after_r2SCAN": {"cell_angstrom": [10.5, 10.5, 30.0], "elements": "O Si Si Si O O O Si O O O Si Si O Si O Si Si Si O Si O O Si O O O Si Si O O O O O Si O O Si O O Si O O O O Si O O Si O O O O Si O Si O O O Si Si O O Si O O O O O O O O Hf O O Hf O O O O Hf O O Hf Hf O Hf O O O Hf O Hf O O O O O Hf O Hf O O O Hf O O Hf O O Hf Hf O O Hf O O O O Hf Hf O O O O Hf O Hf O O Hf O O O Hf O O O Hf O Hf O O Hf O O O Ta O O O Ta O O O O P O O Ta Ta O O O O O Ta O O Ta P O", "tags": "1110001111100100011011100101100111000101100000110010101100000111001000012121221112122112221111122121211122121111212222112211112222121122222211211111111111111111111111111111", "positions_angstrom": [[3.641, 3.084, 12.187], [4.423, 4.211, 11.342], [6.61, 7.036, 9.173], [1.159, 3.825, 5.972], [6.919, 7.622, 5.988], [6.469, 1.469, 6.209], [10.407, 3.983, 9.838], [9.532, 2.691, 10.371], [9.955, 10.158, 12.374], [7.719, 0.638, 11.212], [3.862, 10.256, 11.274], [8.874, 3.632, 6.298], [10.361, 4.846, 8.473], [3.883, -0.09, 13.963], [3.841, 4.795, 5.776], [1.033, 4.197, 7.559], [7.846, 0.888, 6.887], [6.883, 0.553, 9.824], [4.608, 10.393, 9.86], [4.77, 3.497, 5.377], [7.479, 4.533, 10.78], [9.84, 1.26, 9.716], [1.915, 9.272, 12.796], [8.081, 8.376, 6.872], [1.217, 0.791, 8.209], [8.003, 3.161, 10.059], [1.856, 8.238, 7.39], [3.523, 9.521, 12.674], [0.366, 0.07, 9.317], [8.982, 2.022, 6.591], [10.392, 9.069, 8.842], [6.038, 4.136, 11.392], [5.67, 7.269, 10.497], [8.492, 4.904, 12.003], [2.26, 1.358, 7.106], [3.602, 4.779, 7.375], [3.718, 9.927, 8.599], [8.384, 0.015, 12.562], [2.317, 4.683, 5.184], [8.327, 0.919, 13.884], [2.326, 2.824, 13.102], [7.567, 8.204, 8.431], [1.594, 2.268, 5.957], [10.159, 4.002, 5.346], [4.715, 6.122, 5.454], [6.066, 3.047, 6.26], [4.098, 5.696, 11.92], [6.056, 9.624, 9.848], [0.318, 7.854, 7.865], [0.245, 6.421, 8.639], [1.31, 10.385, 10.591], [8.157, 9.908, 6.33], [1.617, 1.35, 12.794], [4.162, 3.597, 8.318], [9.757, 2.595, 11.956], [5.142, 6.934, 11.988], [7.372, 3.883, 5.736], [3.384, 2.216, 7.918], [7.768, 0.681, 8.472], [3.17, 9.232, 7.223], [5.41, 7.195, 6.464], [3.943, 4.063, 9.818], [7.494, 5.761, 9.704], [1.013, -0.034, 12.161], [5.585, 6.609, 7.979], [2.811, 0.039, 6.33], [5.414, 1.357, 9.798], [9.612, 7.793, 6.744], [8.996, 4.578, 7.62], [4.389, 8.449, 6.532], [5.712, 3.369, 7.832], [4.376, 8.163, 12.72], [3.851, 0.342, 24.508], [6.87, 7.205, 19.3], [5.324, 0.343, 23.123], [2.373, 0.393, 20.784], [2.559, 9.099, 24.88], [7.844, 7.341, 22.928], [1.811, 0.993, 18.926], [6.579, 9.203, 21.202], [8.352, 0.498, 20.845], [7.847, 3.842, 22.93], [8.982, 8.886, 20.291], [3.852, 3.842, 24.51], [6.436, 5.595, 23.414], [1.299, 2.116, 21.34], [8.89, 8.93, 18.215], [5.319, 7.343, 23.12], [-0.248, 2.092, 24.931], [-0.248, 9.093, 24.933], [2.921, 0.884, 15.351], [9.269, 5.668, 21.001], [8.279, 3.953, 20.763], [6.684, 3.806, 19.408], [1.799, 5.621, 21.241], [2.598, 0.343, 22.922], [4.999, 9.091, 24.936], [1.382, 9.114, 21.298], [9.103, 3.842, 24.511], [4.49, 7.076, 20.308], [1.185, 5.597, 23.409], [9.165, 2.196, 21.106], [0.055, 4.866, 16.927], [9.222, 4.121, 18.918], [1.189, 2.094, 23.407], [0.068, 7.346, 23.118], [7.388, 1.728, 16.553], [6.439, 2.092, 23.416], [3.739, 1.917, 20.892], [5.613, 7.152, 15.579], [5.495, 8.877, 19.55], [8.093, 7.192, 20.919], [5.323, 3.843, 23.123], [6.678, 5.544, 21.312], [1.188, 9.095, 23.406], [0.072, 0.344, 23.117], [-0.25, 5.594, 24.933], [4.997, 5.594, 24.936], [6.391, 9.661, 15.379], [2.33, 3.739, 20.701], [9.101, 7.343, 24.51], [7.85, 0.336, 22.93], [4.121, 4.15, 19.824], [0.526, 9.065, 18.11], [5.471, 0.656, 18.773], [5.314, 2.316, 19.821], [2.596, 3.845, 22.926], [9.106, 0.34, 24.509], [7.81, 5.595, 24.884], [7.812, 2.095, 24.885], [9.152, 1.49, 15.537], [2.556, 5.599, 24.88], [8.394, 7.452, 15.098], [9.097, 7.096, 17.535], [6.437, 9.093, 23.413], [2.592, 7.352, 22.924], [0.071, 3.845, 23.118], [2.56, 2.096, 24.879], [3.848, 7.344, 24.508], [5.0, 2.092, 24.936], [2.57, 7.503, 20.766], [3.667, 9.439, 20.201], [7.81, 9.092, 24.886], [5.581, 5.553, 19.525], [2.501, 9.934, 16.836], [9.221, 10.254, 16.668], [6.373, 6.723, 13.036], [2.157, 8.139, 17.261], [10.258, 2.46, 17.419], [5.102, 5.748, 17.542], [1.235, 3.855, 18.935], [9.868, 4.17, 13.147], [0.84, 7.595, 15.95], [6.652, 1.795, 21.173], [10.101, 5.799, 14.161], [4.575, 1.205, 16.37], [-0.049, 3.837, 18.104], [7.578, 9.149, 12.913], [2.775, 2.715, 14.641], [9.922, 6.441, 15.944], [6.889, 8.077, 14.316], [9.477, 0.467, 19.055], [9.356, 3.295, 14.668], [4.445, 8.201, 17.63], [3.214, 6.78, 16.177], [1.255, 4.013, 12.878], [0.493, 0.478, 17.734], [2.083, 7.205, 18.856], [6.934, 9.452, 18.053], [6.187, 0.374, 16.822], [4.649, 6.933, 16.711], [0.788, 0.959, 15.81]]}, "run_times": ["melt and quench of 2 cells with the learned potential PET-MAD, 64 runs (172 atoms): 3,131 to 8,071 s each on 4 vCPUs (AMD EPYC).", "r²SCAN relaxation, 128 runs (172 atoms): 114 to 1,486 s each on 16 vCPUs (AMD EPYC, Intel Xeon).", "HSE06 single point, 4 runs (172 atoms): 612 to 1,026 s each on 16 vCPUs (AMD EPYC, Intel Xeon)."]}